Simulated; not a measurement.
{"material": "amorphous Hf₅₄Mg₃₄Si₁₂ oxide", "family": "amorphous high-κ oxides", "design": {"base": "Hf", "second": "Si", "second_percent": 12, "third": "Mg", "third_percent": 34, "fourth": null, "fourth_percent": 0, "nitrogen": 0}, "nominal_atomic_percent": {"Hf": 20.3, "Mg": 12.78, "O": 62.41, "Si": 4.51}, "method": "One cell of this glass, which learned potentials quenched from the melt and DFT then relaxed. One cell's values scatter about the glass's. Springs kept the hot anions from pairing. So fast a quench leaves more disorder than a real glass has, and the composition may really crystallise or unmix. VASP then calculated the cells in r²SCAN+rVV10 at one k-point, without spin. A cell counts as relaxed if no force is over 0.15 eV/Å. A learned potential proposes how the ions follow a strain or a field, and directions in which it slides are pinned. That can leave one cell's modulus a fifth too high. The moduli are Voigt's averages, an upper bound. Neighbours are counted within 1.32 times the cation's usual distance to its three nearest anions, and their means are over the cations. The mean bond length averages each kind of bond's median. The formation energy is from the elements' crystals and molecules, whose runs had their own cutoff and k-meshes, with no correction. The electrons' responses are plain r²SCAN's. The spectrum is of independent electrons on a finer mesh, with the empty bands raised by HSE06's shift. Tauc's line is fitted where α is 30,000 to 200,000 per cm, and no gap is given where it ends well below the cells' lowest transitions. The index is at 633 nm, from ε∞ in a finite field, with that spectrum's dispersion.", "check_against_measurements": {"summary": "Against measurements on dense films and bulk glasses of oxides and oxynitrides, this method's mean error, and its root-mean-square error in a change, were: density 1% low and 5% (45 cases); Young's modulus 18% low and 21% (29 cases); index 1% high and 3% (34 cases); dielectric constant κ 3% low and 37% (76 cases); Tauc gap 13% low and 23% (31 cases, and 1 with no value). Over amorphous materials of all sorts, they were 1% high and 2% for 50 bond lengths, and 1% high and 13% for 53 coordination numbers. No formation energy or thermal conductivity was compared.", "properties": {"density": {"bar": "met", "least_change_taken_as_resolved": "12%"}, "Young's modulus": {"bar": "missed, with an error in a change of 21% (23% among films), against a bar of 11% and 64% for predicting no change", "least_change_taken_as_resolved": "26%"}, "refractive index": {"bar": "missed, with an error in a change of 4.1% among films, against a bar of 3.5% and 19% for predicting no change", "least_change_taken_as_resolved": "7%"}, "dielectric constant κ": {"bar": "missed, with an error in a change of 37% (45% among films), against a bar of 15% and 90% for predicting no change", "least_change_taken_as_resolved": "57%"}, "Tauc gap": {"bar": "missed, with an error in a change of 23%, against a bar of 9% and 39% for predicting no change", "least_change_taken_as_resolved": "26%"}, "mean bond length": {"bar": "missed, with an error in a change of 2.7% among films, against a bar of 2% and 22% for predicting no change", "least_change_taken_as_resolved": "4%"}, "mean coordination number": {"bar": "missed, with an error in a change of 13% (15% among films), against a bar of 10% and 69% for predicting no change", "least_change_taken_as_resolved": "17%"}}}, "atoms_in_the_cell": {"Hf": 20, "Mg": 13, "O": 61, "Si": 4}, "density_g_per_cm3": 6.999, "youngs_modulus_gpa": 121.588, "mean_coordination": 5.486, "mean_bond_length_angstrom": 2.048, "formation_energy_ev_per_atom": -3.426, "bulk_modulus_gpa": 119.355, "shear_modulus_gpa": 45.702, "failures": [], "structure_from_the_learned_potential": {"cubic_cell_side_angstrom": 10.586, "positions_angstrom": {"Hf": [[8.549, 8.425, 9.816], [7.087, 3.337, 2.823], [0.244, 1.983, 8.725], [1.153, 10.082, 4.429], [2.769, 0.328, 10.037], [1.296, 9.185, 7.521], [0.235, 4.641, 6.987], [2.726, 3.841, 9.79], [2.213, 8.494, 1.722], [0.999, 6.883, 9.642], [1.842, 6.147, 4.058], [8.176, 3.316, 5.871], [4.141, 7.067, 9.491], [5.172, 3.509, 7.684], [5.823, 9.796, 8.828], [4.559, 5.247, 1.892], [7.841, 2.23, 8.92], [9.776, 6.032, 1.814], [4.142, 0.158, 6.224], [3.695, 2.945, 4.719]], "Mg": [[3.384, 6.122, 6.745], [0.709, 2.792, 3.919], [6.551, 0.302, 4.332], [10.558, 0.145, 1.476], [6.631, 7.766, 1.667], [6.991, 5.443, 10.337], [5.853, 5.49, 4.909], [8.768, 6.316, 4.688], [3.886, 0.273, 2.614], [8.847, 10.099, 6.835], [7.245, 0.078, 0.949], [5.308, 2.303, 0.224], [6.511, 8.651, 6.337]], "O": [[3.387, 8.568, 10.563], [2.541, 9.53, 5.913], [6.586, 0.894, 9.736], [5.201, 9.109, 4.948], [7.064, 6.908, 5.937], [9.03, 9.936, 0.41], [5.975, 10.48, 6.868], [9.893, 10.071, 3.331], [7.645, 4.68, 4.419], [10.563, 9.54, 6.099], [8.877, 4.02, 1.933], [3.711, 6.959, 4.928], [1.51, 3.396, 7.991], [6.526, 3.666, 9.499], [7.71, 6.497, 8.744], [6.491, 4.739, 1.548], [10.465, 5.752, 3.66], [6.66, 1.812, 1.689], [5.656, 6.882, 3.292], [4.03, 2.118, 6.575], [3.865, 10.336, 8.359], [5.33, 6.513, 0.401], [1.322, 9.852, 0.301], [3.876, 3.72, 0.874], [1.57, 5.793, 6.055], [2.593, 5.849, 10.284], [4.052, 8.858, 2.712], [7.563, 2.031, 4.471], [2.349, 7.5, 8.16], [9.512, 2.485, 10.357], [7.978, 9.573, 5.113], [1.964, 10.365, 2.595], [4.159, 0.727, 0.769], [0.076, 5.495, 8.808], [2.254, 4.077, 3.893], [0.05, 2.088, 2.153], [4.409, 4.49, 5.936], [9.244, 0.847, 8.165], [10.158, 3.381, 5.411], [9.16, 5.791, 6.54], [4.086, 5.144, 8.434], [10.406, 8.371, 8.784], [8.682, 7.621, 3.245], [5.194, 7.944, 8.043], [8.28, 6.836, 0.657], [1.384, 0.395, 8.285], [1.93, 1.425, 4.708], [2.934, 6.457, 2.34], [4.644, 1.067, 4.26], [4.103, 2.544, 9.151], [6.835, 4.697, 6.963], [6.878, 2.29, 7.172], [0.49, 7.346, 1.009], [7.692, 9.109, 8.09], [5.102, 3.918, 3.504], [1.399, 8.133, 3.7], [9.307, 3.34, 7.818], [7.206, 9.691, 2.706], [1.632, 2.102, 10.273], [0.381, 4.56, 0.862], [6.597, 8.925, 10.546]], "Si": [[4.592, 7.965, 3.967], [8.52, 9.211, 3.589], [7.681, 6.066, 7.212], [10.084, 3.211, 1.141]]}}, "structure_relaxed_by_dft": {"cubic_cell_side_angstrom": 10.568, "positions_angstrom": {"Hf": [[8.531, 8.418, 9.801], [7.081, 3.34, 2.818], [0.252, 1.968, 8.704], [1.136, 10.063, 4.425], [2.769, 0.32, 10.004], [1.267, 9.138, 7.505], [0.242, 4.619, 6.966], [2.722, 3.829, 9.775], [2.204, 8.489, 1.716], [0.995, 6.838, 9.646], [1.835, 6.14, 4.054], [8.162, 3.295, 5.867], [4.135, 7.055, 9.458], [5.165, 3.495, 7.671], [5.829, 9.797, 8.796], [4.54, 5.232, 1.887], [7.84, 2.247, 8.923], [9.739, 6.05, 1.836], [4.12, 0.149, 6.218], [3.697, 2.938, 4.714]], "Mg": [[3.39, 6.115, 6.727], [0.721, 2.802, 3.908], [6.523, 0.295, 4.351], [10.53, 0.164, 1.48], [6.572, 7.754, 1.637], [6.982, 5.439, 10.331], [5.851, 5.486, 4.887], [8.759, 6.304, 4.693], [3.887, 0.276, 2.596], [8.809, 10.103, 6.813], [7.216, 0.075, 0.944], [5.303, 2.298, 0.214], [6.486, 8.626, 6.333]], "O": [[3.365, 8.561, 10.526], [2.518, 9.505, 5.907], [6.581, 0.897, 9.713], [5.178, 9.103, 4.942], [7.052, 6.889, 5.923], [9.007, 9.936, 0.416], [5.974, 10.477, 6.832], [9.863, 10.06, 3.323], [7.643, 4.669, 4.416], [10.517, 9.501, 6.09], [8.862, 4.034, 1.918], [3.704, 6.945, 4.912], [1.523, 3.38, 7.969], [6.508, 3.668, 9.499], [7.685, 6.497, 8.741], [6.486, 4.753, 1.557], [10.446, 5.74, 3.673], [6.654, 1.815, 1.678], [5.652, 6.87, 3.285], [4.03, 2.111, 6.561], [3.875, 10.322, 8.329], [5.312, 6.507, 0.402], [1.311, 9.848, 0.313], [3.879, 3.694, 0.869], [1.577, 5.789, 6.05], [2.605, 5.831, 10.282], [4.055, 8.843, 2.693], [7.543, 2.016, 4.46], [2.336, 7.465, 8.154], [9.503, 2.504, 10.332], [7.951, 9.544, 5.099], [1.968, 10.357, 2.604], [4.17, 0.705, 0.748], [0.078, 5.451, 8.796], [2.265, 4.077, 3.881], [0.054, 2.104, 2.151], [4.422, 4.484, 5.925], [9.223, 0.842, 8.159], [10.149, 3.367, 5.399], [9.158, 5.788, 6.544], [4.077, 5.135, 8.421], [10.385, 8.332, 8.793], [8.689, 7.6, 3.238], [5.179, 7.932, 8.001], [8.263, 6.846, 0.661], [1.386, 0.368, 8.27], [1.924, 1.425, 4.715], [2.936, 6.45, 2.342], [4.629, 1.077, 4.24], [4.093, 2.523, 9.13], [6.841, 4.678, 6.967], [6.861, 2.284, 7.174], [0.504, 7.322, 1.03], [7.679, 9.093, 8.067], [5.1, 3.915, 3.493], [1.394, 8.126, 3.695], [9.302, 3.318, 7.788], [7.174, 9.66, 2.693], [1.629, 2.093, 10.257], [0.404, 4.575, 0.859], [6.569, 8.913, 10.514]], "Si": [[4.586, 7.954, 3.953], [8.494, 9.191, 3.575], [7.669, 6.056, 7.208], [10.08, 3.232, 1.134]]}}, "run_times": ["melt and quench on the learned potential PET-MAD-S 1.6 (with VASP's single points, to correct its pressure), 6 runs (98 to 101 atoms): 6,036 to 9,902 s each on 4 vCPUs (AMD EPYC).", "r²SCAN+rVV10 relaxation in VASP, 6 runs (98 to 101 atoms): 266 to 395 s each on 16 vCPUs (AMD EPYC, Intel Xeon).", "r²SCAN response to a field in VASP, 4 runs (101 atoms): 746 to 2,400 s each on 16 vCPUs (AMD EPYC, Intel Xeon).", "r²SCAN+rVV10 force constants in VASP, 4 runs (101 atoms): 721 to 980 s each on 16 vCPUs (AMD EPYC).", "r²SCAN+rVV10 elastic constants in VASP, 6 runs (98 to 101 atoms): 674 to 1,117 s each on 16 vCPUs (AMD EPYC, Intel Xeon).", "HSE06 levels in VASP, 4 runs (101 atoms): 121 to 176 s each on 16 vCPUs (AMD EPYC, Intel Xeon).", "r²SCAN optical spectrum in VASP, 4 runs (101 atoms): 435 to 739 s each on 16 vCPUs (AMD EPYC, Intel Xeon)."]}